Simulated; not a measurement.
{"formula": "Ca6Ga2O", "space_group": "P2_1/c", "property": "a calculation that gave no result", "of": {"calculation": "a slab", "settings": {"faces": 3, "most_electrons": 2100, "hybrid_electrons": 1200, "states": true, "thickness": 12, "hybrid": false}, "face": "(0 0 1)", "cut": "3 of 3"}, "method": {"name": "a slab, for the crystal as relaxed in r²SCAN", "program": "dft"}, "notes": ["The remaining notes are on the crystal's structure and ground state.", "r²SCAN can give a metal moments that are too large, or that the real one lacks, and can choose the wrong order."], "caution": "The crystal's structure or ground state is in some doubt; see the notes after the results.", "structure": {"cell": {"a": 6.897, "b": 7.067, "c": 11.92, "beta": 125.09}, "sites": [["Ca", "4e", 0.1593, 0.0142, 0.2397], ["Ca", "4e", 0.2368, 0.7207, 0.0415], ["Ca", "4e", 0.3228, 0.1986, 0.0422], ["Ga", "4e", 0.2643, 0.0495, 0.7499], ["O", "2a", 0, 0, 0]], "relaxed_in": "r²SCAN", "starting_structure": "a calculated one from the Alexandria database"}, "ground_state": {"method": "r²SCAN", "program": "dft", "energy_above_hull_meV_per_atom": 63, "magnetic_order": "ferromagnetic", "kind_of_order_is_decided_in_this_method": false}, "notes_on_the_results": {"notes": ["The slab of (0 0 1) gave no values. A run needed more time or memory than it was given.", "The remaining notes are on the crystal's structure and ground state.", "The magnetic order is undecided, since a rougher run with opposed spins, which are slight within the atomic spheres, ended near or below parallel spins and wasn't followed up."]}, "run_times": {"this_calculation": ["The learned potential PET-OMat, first guess at the structure, which DFT may not use (18 atoms): 12 s on 4 vCPUs (AMD EPYC).", "The learned potential PET-OMat, screening and relaxations of candidate slabs, 3 runs (at most 96 atoms): from 81 s (1 face) to 8.2 min (13 faces) on 16 vCPUs (AMD EPYC), summing to 12 min.", "r²SCAN relaxation in a fixed cell, 4 runs (spin-polarised, cell with vacuum): from 5.8 min (36 atoms, 24 k-points, 5 steps) to 17 min (72 atoms, 18 k-points, 8 steps) on 16 vCPUs, summing to 49 min.", "r²SCAN relaxation in a fixed cell (72 atoms, 18 k-points, spin-polarised, cell with vacuum, 8 steps): 46 s on one H100 GPU.", "r²SCAN single point, 8 runs (spin-polarised): from 1.9 min (18 atoms, 480 k-points) to 12 min (72 atoms, 32 k-points, cell with vacuum) on 16 vCPUs (AMD EPYC), summing to 40 min.", "r²SCAN single point (18 atoms, 480 k-points, spin-polarised): 8 s on one H100 GPU.", "r²SCAN relaxation in a fixed cell, with its SCF unconverged, 2 runs (72 atoms, 18 k-points, spin-polarised, cell with vacuum): 2.1 to 5.0 h each on 16 vCPUs.", "r²SCAN relaxation in a fixed cell, out of memory (72 atoms, 18 k-points, spin-polarised, cell with vacuum): 7 s on 32 vCPUs (Intel Xeon).", "Together these used 141 vCPU-hours and 54 s of an H100."]}}